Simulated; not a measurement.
{"formula": "AcIrSbO", "space_group": "P4/nmm", "property": "optical response and colour of a metal", "method": {"name": "r²SCAN", "program": "dft", "known_error": "In our tests on 21 metals, its reflectance near 633 nm missed the measured one by 4 percentage points in the median, but by 19 to 28 in copper, TiN and AuAl₂, and in an earlier test by 38 in VN."}, "notes": ["The spectrum is that of independent particles, without local fields or spin–orbit coupling. The free electrons' damping isn't calculated, but taken as 0.1 eV. The transitions between bands are smeared by 0.1 eV, and their lifetimes, which would smooth peaks and dips, are left out.", "A reflectance is a flat surface's at normal incidence, and the colour is that of its mirror reflection in daylight. They and ε are means over polarisations. The film is free-standing and has that mean ε, and the sunlight is AM1.5G. The sphere is far smaller than the wavelength, and a value for a range is a mean over photon energy. The dip is the lowest clear local minimum from 390 to 750 nm, and its place is only rough.", "The lowest plasmon is taken as the first energy at which ε₁ rises through zero with an ε₂ under 2, or under 5 if that zero is sharp. The strongest peak of energy loss can lie far higher. Over 8 eV ε₁ often grazes zero, so the plasmon can be many eV wide, and another zero could have counted. Its energy hasn't been tested against measurement."], "values": {"unscreened_plasma_energy_of_free_electrons_eV": 3.02, "least_unscreened_plasma_energy_over_polarisations_eV": 0.83, "polarisation_of_plasmon_and_onset": "across c", "lowest_plasmon_eV": 12.15, "interband_onset_eV": 0.37, "reflectance_percent": {"450 nm": 26, "550 nm": 37, "633 nm": 38, "650 nm": 36}, "permittivity_at_633_nm": {"ε1": 10, "ε2": 9.3}, "dip_in_reflectance": {"wavelength_nm": 460, "reflectance_percent": 26}, "interband_ε2": {"0.5 eV": 2.7, "0.75 eV": 4.1, "1 eV": 5.3, "1.25 eV": 10, "1.5 eV": 6.8, "2 eV": 10, "3 eV": 5.6, "5 eV": 6.9}, "colour_CIELAB": {"L*": 67, "a*": -3, "b*": 12, "C*": 13}, "sunlight_absorbed_by_an_opaque_piece_percent": 63, "daylight_through_a_10_nm_film_percent": 41, "width_of_hyperbolic_range_eV": 0.39, "absorption_of_a_small_sphere_in_water_um2_per_um3": {"400 to 700 nm": 12, "700 to 1350 nm": 6.1}, "mean_interband_ε2_from_800_to_2500_nm": 6.2}, "structure": {"origin_choice": 2, "cell": {"a": 4.281, "c": 9.353}, "sites": [["Ac", "2c", 0.25, 0.25, 0.366], ["Ir", "2a", 0.75, 0.25, 0], ["Sb", "2c", 0.25, 0.25, 0.8397], ["O", "2b", 0.75, 0.25, 0.5]], "relaxed_in": "r²SCAN", "starting_structure": "a calculated one from the Alexandria database"}, "ground_state": {"method": "r²SCAN", "program": "dft", "energy_above_hull_meV_per_atom": 12, "magnetic_order": "none"}, "notes_on_the_results": {"notes": ["The free electrons' plasma energy is 3.02 eV (3.6 across c and 0.8 along c). The plasmon is given for light polarised across c, where the crystal conducts best. That polarisation's ε₁ first rises through zero at 0.87 eV, but with an ε₂ of 7.7 that is too damped to count as a plasmon. The lowest zero that is sharp, or has little loss, is the plasmon at 12.15 eV.", "Up to 8 eV, the mean ε₂ of the transitions between bands has local peaks of 10 at 1.2 eV, 10 at 2.2 eV, 14 at 3.5 eV and 7.5 at 4.8 eV. For light polarised across c, the ε₂ of the transitions between bands first reaches 1 at 0.37 eV. A clear window, in which it stays under 1 just above the plasmon, is looked for only where the plasmon lies under 5 eV.", "At 633 nm, depending on the polarisation, it reflects 40% across c and 33% along c, a contrast of 7 points.", "Between 0.5 and 5 eV, a small sphere of it in water absorbs with its most prominent peak at 4.08 eV, where its cross-section for each volume is 51 μm² per μm³ and ε is −0.93 + 5.1i for the polarisation that absorbs most. The sphere's plasmon needs ε₁ near −3.5 and a small ε₂.", "From 0.3 eV, the lowest energy that is looked at, to 0.69 eV the crystal is hyperbolic: ε₁ is negative for one polarisation and positive for another, and in both larger in size than ε₂. The loss matters least at 0.38 eV, where ε is −68 + 24i across c and 5.7 + 1.2i along c. Its upper end is set by the negative ε₁, and just beyond it ε is −9.6 + 10i across c."]}, "run_times": {"this_property": ["r²SCAN single point with independent-particle optics (8 atoms, 384 k-points, 83 empty bands, k·p interpolation between the k-points): 44 min on 4 vCPUs (Intel Xeon)."]}}